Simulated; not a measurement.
{"formula": "La3Au8In3", "space_group": "Immm", "property": "plasma frequency and Fermi velocity", "method": {"name": "r²SCAN", "program": "The DFT code and BoltzTraP2 26.3.1", "known_error": "In our tests on 28 metals, its plasma frequencies missed the measured ones by 13% in the median and were mostly too high, most of all in the magnets Fe and FeSn, at 1.7 and 2.6 times the measured."}, "notes": ["BoltzTraP2 interpolated the bands from 2022 irreducible k-points. The sums over the Fermi surface are at 300 K, without spin–orbit coupling. The plasma frequency is Drude's, unscreened. All electrons are taken to have one mean free path λ, which isn't calculated. Correlations that make electrons heavier are left out."], "values": {"plasma_frequency_eV": 3.44, "rms_fermi_velocity_1e5_m_per_s": 4.55, "resistivity_times_mean_free_path_1e-16_ohm_m2": 21.0, "lowest_plasma_frequency_eV": 3.05, "highest_plasma_frequency_eV": 4.1, "resistivity_times_mean_free_path_along_best_axis_1e-16_ohm_m2": 15.2, "resistivity_times_mean_free_path_along_worst_axis_1e-16_ohm_m2": 26.6}, "structure": {"cell": {"a": 4.617, "b": 9.983, "c": 13.918}, "sites": [["La", "2a", 0, 0, 0], ["La", "4i", 0, 0, 0.2926], ["Au", "8l", 0, 0.2908, 0.1367], ["Au", "8l", 0, 0.364, 0.3378], ["In", "2d", 0.5, 0, 0.5], ["In", "4h", 0, 0.2068, 0.5]], "relaxed_in": "r²SCAN", "starting_structure": "a calculated one from the Alexandria database"}, "ground_state": {"method": "r²SCAN", "program": "dft", "energy_above_hull_meV_per_atom": 54, "magnetic_order": "none"}, "notes_on_the_results": {"notes": ["The plasma frequency is 4.10 eV along a, 3.06 along b and 3.05 along c, with a root mean square of 3.44. On their own k-mesh, these sums have 0.50 states per eV and atom at the Fermi level.", "The resistivity times λ is 15.2 × 10⁻¹⁶ Ω m² along a, 25.5 along b and 26.6 along c, with a harmonic mean of 21.0."]}, "run_times": {"this_property": ["r²SCAN single point with band energies, 12 runs (14 atoms, 135 k-points): from 16 s (bands at 54 k-points) to 89 s (bands at 674 k-points) on 16 vCPUs, summing to 11 min.", "BoltzTraP2, band interpolation and Boltzmann transport, 5 runs (14 atoms, 9 bands): from 3 s (54 irreducible k-points) to 20 s (2,022 irreducible k-points) on 4 vCPUs (Intel Xeon), summing to 39 s.", "Together these used 3.1 vCPU-hours."]}}